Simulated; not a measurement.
{"formula": "Fe2TeO6", "space_group": "P4_2/mnm", "property": "lattice thermal conductivity", "of": {"temperature_K": 600}, "method": {"name": "the phonons' Boltzmann equation with three-phonon, four-phonon and isotope scattering but none by spins, and wave-like tunnelling between branches, on forces from r²SCAN+U", "program": "The DFT code, phono3py 4.13 and FourPhonon 1.3, with our own scripts for the force constants", "known_error": "In our test of r²SCAN near 300 K on 44 crystals that are bonded in three dimensions, it lay typically 13% above single crystals' measured values and 50% above polycrystals', and one in ten was off by a factor of 2. None of those was a metal or a magnet, or held hydrogen."}, "notes": ["The conductivity is a mean over directions, for the perfect lattice as it is at 0 K, whether or not that survives to this temperature.", "The force constants were fitted to the forces in 66 randomly displaced supercells, with Born charges found by perturbation theory with PBEsol+U, on the crystal as relaxed in that, with a U of 3.5 eV on Fe.", "The forces are those of the antiferromagnetic state that was calculated, at 0 K. Heat that the spins carry is left out, and so is their scattering of phonons. That scattering would lower the lattice's part, above all where the spins are disordered. In our test at 300 K, MnF₂, MnO and MnTe, and NiO and Fe₂O₃ with a U, came out at 0.7 to 1.4 times their measured conductivities, but Cr₂O₃ at 3.4 times.", "The strongest bonds set the cubic forces' share, which says little of a loosely held atom.", "The carriers' medians are weighted by the heat that each mode carries, and that of the free path needn't be the product of the other two. These medians follow whichever modes still carry the heat, so more scattering can raise them.", "Branches are counted from the lowest at each wavevector.", "The phonons' mesh has 405 wavevectors, and a listed mode's share of the heat is that of all its equivalent wavevectors together. The modes nearest Γ also stand for the longer waves that the mesh misses, so their shares, and those of the lowest frequencies, depend on the mesh.", "Tunnelling between branches is in the conductivity, and is left out of the shares of the heat and of the medians.", "The grains' walls are taken to scatter every phonon.", "An element's sites are numbered in the order in which the structure lists them.", "The heat capacity and the diffusivity too are the vibrations' alone.", "Wavevectors q are in the reciprocal axes of the conventional cell.", "The values leave out spin–orbit coupling.", "The remaining notes are on the crystal's structure and ground state.", "In our tests on oxides, the gap in r²SCAN with a U missed measured ones by 0.5 eV on average, and was about as often too wide as too narrow.", "r²SCAN+U can choose the wrong magnetic order, or give one to a crystal that really has none."], "structure": {"cell": {"a": 4.618, "c": 9.126}, "sites": [["Fe", "4e", 0, 0, 0.3348], ["Te", "2a", 0, 0, 0], ["O", "4f", 0.2961, 0.2961, 0], ["O", "8j", 0.3077, 0.3077, 0.3396]], "relaxed_in": "r²SCAN+U (U = 2.5 eV on Fe)", "starting_structure": "a measured one from the Crystallography Open Database"}, "values": {"conductivity_W_per_m_K": 8.5, "conductivity_by_axis_W_per_m_K": {"a": 8.2, "b": 8.2, "c": 9.1}, "isotopically_pure_conductivity_W_per_m_K": 8.5, "conductivity_in_100_nm_grains_W_per_m_K": 6.1, "frequency_below_which_heat_is_carried_in_100_nm_grains_cm-1": {"50%": 108, "90%": 278}, "percent_of_heat_by_the_lowest_three_branches_in_100_nm_grains": 61, "lattice_thermal_diffusivity_mm2_per_s": 2.4, "isochoric_heat_capacity_MJ_per_m3_K": 3.51, "heat_carriers": {"median_free_path_nm": 26, "median_speed_km_per_s": 3.9, "median_lifetime_ps": 5.4, "percent_of_heat_capacity_that_carries_half_the_heat": 0.88}, "frequency_below_which_heat_is_carried_cm-1": {"50%": 89, "90%": 227}, "percent_of_heat_by_frequency_cm-1": {"0 to 50": 20, "50 to 100": 37, "100 to 150": 23, "150 to 200": 8, "200 to 250": 3, "250 to 300": 3, "300 to 350": 2, "over 350": 4}, "percent_of_heat_by_branch": {"1": 32, "2": 19, "3": 20, "4": 5, "5": 5, "6": 1, "7 to 54": 19}, "modes_that_carry_the_most_heat": [{"branch": 3, "at": "q = (1/9, 0, 1/5)", "equivalent_wavevectors": 8, "frequency_cm-1": 83, "speed_km_per_s": 7.6, "lifetime_ps": 9.5, "percent_of_heat": 4.7}, {"branch": 1, "at": "q = (1/9, 0, 0)", "equivalent_wavevectors": 4, "frequency_cm-1": 34, "speed_km_per_s": 4.1, "lifetime_ps": 47, "percent_of_heat": 4.1}, {"branch": 3, "at": "q = (0, 0, 1/5)", "equivalent_wavevectors": 2, "frequency_cm-1": 62, "speed_km_per_s": 8.3, "lifetime_ps": 25, "percent_of_heat": 3.9}, {"branch": 3, "at": "q = (1/9, 0, 0)", "equivalent_wavevectors": 4, "frequency_cm-1": 54, "speed_km_per_s": 6.7, "lifetime_ps": 14, "percent_of_heat": 3.3}, {"branch": 1, "at": "q = (1/9, 1/9, 1/5)", "equivalent_wavevectors": 8, "frequency_cm-1": 45, "speed_km_per_s": 3.4, "lifetime_ps": 31, "percent_of_heat": 2.8}, {"branch": 1, "at": "q = (1/9, 0, 1/5)", "equivalent_wavevectors": 8, "frequency_cm-1": 43, "speed_km_per_s": 3.9, "lifetime_ps": 21, "percent_of_heat": 2.7}, {"branch": 1, "at": "q = (1/9, 1/9, 0)", "equivalent_wavevectors": 4, "frequency_cm-1": 33, "speed_km_per_s": 2.9, "lifetime_ps": 64, "percent_of_heat": 2.3}, {"branch": 1, "at": "q = (0, 0, 1/5)", "equivalent_wavevectors": 2, "frequency_cm-1": 30, "speed_km_per_s": 4.1, "lifetime_ps": 60, "percent_of_heat": 2.3}], "heat_capacity_weighted_anharmonic_linewidth_percent_of_frequency": 2.9, "cubic_forces_at_classical_thermal_displacements_percent_of_harmonic": 19, "four_phonon_percent_of_heat_carrying_phonons_scattering": 7, "tunnelling_percent_of_conductivity": 8}, "ground_state": {"method": "r²SCAN+U", "program": "dft", "energy_above_hull_meV_per_atom": 0, "magnetic_order": "antiferromagnetic"}, "notes_on_the_results": {"notes": ["The conductivity would be 7% higher without four-phonon scattering, and 1% higher in the relaxation-time approximation.", "Our own correction for the longest sound waves, which phono3py's mesh samples poorly, gives 13% of the conductivity.", "Tunnelling isn't calculated again for the mean values without four-phonon scattering, with one isotope of each element and in grains, but is held at 0.64 W/(m K).", "By the fitted force constants, the lowest optical mode at Γ is 118 cm⁻¹, moving the atoms mostly perpendicular to c, with 61% of its kinetic energy on Te, 26% on Fe and 13% on O; and the lowest mode of the waves that double the cell, at Z, is 72 cm⁻¹, moving the atoms mostly perpendicular to c, with 40% of its kinetic energy on Te, 37% on Fe and 23% on O (15% on O2).", "A separate calculation of its harmonic spectrum, by frozen waves, found no imaginary mode at its own wavevectors."]}, "run_times": {"this_property": ["Drawing of randomly displaced supercells: 2 s on 4 vCPUs (Intel Xeon).", "r²SCAN+U single point, 70 runs (spin-polarised): from 12 s (54 atoms, 2×2×2 k-mesh) to 49 s (90 atoms, 6 k-points) on 16 vCPUs (AMD EPYC), summing to 30 min.", "PBEsol+U single point, 2 runs (18 atoms, spin-polarised): 22 s (75 k-points) and 47 s (192 k-points) on 4 vCPUs (AMD EPYC).", "PBEsol+U relaxation (18 atoms, 75 k-points, spin-polarised, 5 steps): 40 s on 4 vCPUs (AMD EPYC).", "PBEsol+U single point with band energies (18 atoms, 192 k-points, bands at 59 k-points, spin-polarised): 18 s on 16 vCPUs (AMD EPYC).", "PBEsol+U single point with band energies (18 atoms, 192 k-points, bands at 14 k-points, spin-polarised): 55 s on 4 vCPUs (AMD EPYC).", "PBEsol+U DFPT permittivity and Born charges with their ground state (18 atoms, 72 k-points, 576-point k-mesh for the field's response in a reduced basis, spin-polarised): 6.1 min on 16 vCPUs (AMD EPYC).", "phono3py and FourPhonon, phonon Boltzmann transport with three-phonon scattering and randomly sampled four-phonon processes, after a fit of force constants to given forces (18 atoms, 405 three-phonon q-points): 2.5 min on 16 vCPUs (AMD EPYC).", "Together these used 11 vCPU-hours."]}}